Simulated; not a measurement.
{"formula": "RbLuO2", "space_group": "R-3m", "property": "effective masses", "method": {"name": "r²SCAN without spin–orbit coupling or phonons, as the bare bands' conductivity masses, averaged over each edge's carriers at 300 K", "program": "The DFT code and BoltzTraP2 26.3.1", "known_error": "In our tests against HSE06 with spin–orbit coupling, r²SCAN's mean masses were 8% off for the electrons of 12 semiconductors and 13% off for the holes of nine, which were mostly too light."}, "notes": ["A carrier's mass is the harmonic mean over directions.", "The distance to the next band is the least at one k-point, among the states within 0.1 eV of the edge.", "r²SCAN puts lutetium's filled 4f level too high, so it may form the valence top here or mix into it, where a real crystal's doesn't.", "Coordinates of k are in the reciprocal axes of the conventional cell.", "The remaining notes are on the crystal's structure and ground state.", "The gap in r²SCAN is typically 20 to 30% too narrow, by our tests."], "values": {"electron_mass_mₑ": 0.56, "electron_masses_by_direction_mₑ": {"in the ab plane": 0.52, "along c": 0.66}, "electron_density_of_states_mass_mₑ": 1.3, "effective_density_of_conduction_states_at_300_K_per_cm3": 3.6e+19, "conduction_bottom_at": "zone-boundary point k = (0, 0.5, 1)", "distance_to_the_next_conduction_band_eV": 2.62, "hole_mass_mₑ": 1.9, "hole_masses_by_direction_mₑ": {"in the ab plane": 1.3, "along c": 11}, "hole_density_of_states_mass_mₑ": 3.9, "effective_density_of_valence_states_at_300_K_per_cm3": 1.9e+20, "valence_top_at": "Γ", "distance_to_the_next_valence_band_eV": 0.0}, "structure": {"cell": {"a": 3.4, "c": 19.464}, "sites": [["Rb", "3a", 0, 0, 0], ["Lu", "3b", 0, 0, 0.5], ["O", "6c", 0, 0, 0.2246]], "relaxed_in": "r²SCAN", "starting_structure": "a measured one from the Crystallography Open Database"}, "ground_state": {"method": "r²SCAN", "program": "dft", "energy_above_hull_meV_per_atom": 0, "magnetic_order": "none"}, "notes_on_the_results": {"notes": ["Two bands meet at the valence top."]}, "run_times": {"this_property": ["r²SCAN single point with band energies, 5 runs (4 atoms, 196 k-points): from 5 s (bands at 98 k-points) to 9 s (bands at 320 k-points) on 4 vCPUs (AMD EPYC), summing to 38 s.", "BoltzTraP2, band interpolation and Boltzmann transport (4 atoms, 4 bands, 601 irreducible k-points): 12 s on 4 vCPUs (AMD EPYC).", "Together these used 3.3 vCPU-minutes."]}}